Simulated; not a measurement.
{"formula": "Sn5Te4S", "space_group": "I4/mmm", "property": "Mössbauer parameters", "of": {"nucleus": "119Sn"}, "method": {"name": "r²SCAN+rVV10", "program": "dft", "known_error": "In our tests its isomer shifts missed 27 measured ones by 0.12 mm/s on average, and its splittings were typically a quarter off, and too large for tin(II)."}, "notes": ["The parameters are for atoms at rest. Velocities are for the γ ray of 23.87 keV. The splitting has the sign of eQVzz, for the excited level's tabulated quadrupole moment Q of −132 mb (Stone, IAEA, INDC(NDS)-0833, 2021). A site's number counts its element's sites in the structure's order.", "The isomer shift is against CaSnO₃ or SnO₂, from the density at the nucleus by a straight line that is fitted to the measured shifts of 27 sites. How well it ranks similar crystals hasn't been tested.", "Spin–orbit coupling is left out, which can move the gradients at and beside Sn and Te. In our tests it moved some heavy elements' by next to nothing, and Bi's in Bi₂Se₃ by over half."], "caution": "The crystal's structure or ground state is in some doubt; see the notes after the results.", "values": {"sites": {"Sn1": {"isomer_shift_mm_per_s": 3.76, "quadrupole_splitting_mm_per_s": 1.37, "Vzz_1e21_V_per_m2": -16.5, "asymmetry": 0, "Vzz_axis": "along c (towards a neighbouring Te)"}, "Sn2": {"isomer_shift_mm_per_s": 3.46, "quadrupole_splitting_mm_per_s": -0.18, "Vzz_1e21_V_per_m2": 2.16, "asymmetry": 0, "Vzz_axis": "along c (towards a neighbouring Te)"}, "Sn3": {"isomer_shift_mm_per_s": 3.53, "quadrupole_splitting_mm_per_s": -0.4, "Vzz_1e21_V_per_m2": 4.81, "asymmetry": 0, "Vzz_axis": "along c (towards a neighbouring S)"}}, "mean_isomer_shift_mm_per_s": 3.54}, "structure": {"cell": {"a": 4.416, "c": 31.101}, "sites": [["Sn", "2a", 0, 0, 0], ["Sn", "4e", 0, 0, 0.2016], ["Sn", "4e", 0, 0, 0.408], ["Te", "4e", 0, 0, 0.0995], ["Te", "4e", 0, 0, 0.3021], ["S", "2b", 0, 0, 0.5]], "relaxed_in": "r²SCAN+rVV10", "starting_structure": "a calculated one from the Alexandria database"}, "ground_state": {"method": "r²SCAN+rVV10", "program": "dft", "energy_above_hull_meV_per_atom": 56, "magnetic_order": "none"}, "notes_on_the_results": {"notes": ["By Löwdin's projections, Sn1's valence shell holds 1.92 s and 1.69 p electrons, of which the p orbital along the axis of Vzz holds 0.67 electrons, and the two across it 0.51 each on average; Sn2's valence shell holds 1.86 s and 2.00 p electrons, of which the p orbital along the axis of Vzz holds 0.65 electrons, and the two across it 0.67 each on average; Sn3's valence shell holds 1.87 s and 1.92 p electrons, of which the p orbital along the axis of Vzz holds 0.60 electrons, and the two across it 0.66 each on average. These counts move charge from anions to cations, so they compare only between sites with like neighbours, and to about 0.03 electron. In our tests an imbalance of under 0.2 electron followed the gradient poorly. In a few test crystals an s electron was worth about +3.6 mm/s of shift, and a p electron −0.4.", "The remaining notes are on the crystal's structure and ground state.", "The ground state's bands, in r²SCAN+rVV10, touch or overlap only slightly, and that functional can close a real gap."]}, "run_times": {"this_property": ["r²SCAN+rVV10 single point with electric field gradients, 2 runs (10 atoms): 14 s (1,323 k-points) and 15 s (675 k-points) on 16 vCPUs (AMD EPYC).", "r²SCAN+rVV10 single point (10 atoms, 288 k-points): 58 s on 4 vCPUs (Intel Xeon).", "Together these used 12 vCPU-minutes."]}}